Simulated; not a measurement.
{"formula": "C10H10Br2Cl4CuN2", "space_group": "P-1", "property": "electric field gradients and quadrupole couplings", "method": {"name": "r²SCAN+rVV10", "program": "dft", "known_error": "In our tests on 74 crystals, none a known magnet or with a U, 83 quadrupole couplings lay typically 10% from the measured ones, but small ones can be far off, and in four salts with nearly degenerate d orbitals Fe's Mössbauer splittings were mostly 1.6 to 3 times too large."}, "notes": ["The gradients are for atoms at rest. Vzz is the tensor's principal value of largest size. A coupling is the size of eQVzz/h, for the isotope's tabulated quadrupole moment Q (Stone, IAEA, INDC(NDS)-0833, 2021). A site's number counts its element's sites in the structure's order.", "The gradients are those of the magnetic state, whose order, uneven filling of the orbitals or slight distortion can give a site a gradient or an asymmetry that the structure's symmetry forbids. Where it makes a site's atoms differ, the largest is given. An NQR line leaves out the hyperfine field of that order, which would split it.", "Our tests had no ²H, and no ¹⁴N in a molecule. Where water or a CH₃, NH₃ or NH₄ group turns, a measured coupling is an average, and can be far smaller.", "The remaining notes are on the crystal's structure and ground state.", "r²SCAN binds monovalent Cu in halides too weakly against divalent Cu and the metal, by 0.3 to 0.5 eV for each Cu atom in our tests against measurement. So it makes the real CuCl, CuBr and CuI unstable, and halides with less Cu too stable.", "Without a U, the gap in r²SCAN+rVV10 of a compound with moments on an open d shell can be several times too narrow.", "r²SCAN+rVV10 can choose the wrong magnetic order, or give one to a crystal that really has none."], "caution": "The crystal's structure or ground state is in some doubt; see the notes after the results.", "structure": {"cell": {"a": 7.316, "b": 7.548, "c": 15.337, "alpha": 83.59, "beta": 80.28, "gamma": 70.03}, "sites": [["N", "2i", 0.0164, 0.2158, 0.024], ["N", "2i", 0.1433, 0.3892, 0.3512], ["H", "2i", 0.0876, 0.2661, 0.9681], ["H", "2i", 0.0868, 0.4085, 0.2921], ["H", "2i", 0.1027, 0.1295, 0.3786], ["H", "2i", 0.1305, 0.9148, 0.1972], ["H", "2i", 0.1912, 0.6454, 0.3245], ["H", "2i", 0.2402, 0.9759, 0.7694], ["H", "2i", 0.2558, 0.6159, 0.009], ["H", "2i", 0.285, 0.0494, 0.0599], ["H", "2i", 0.3136, 0.6248, 0.4699], ["H", "2i", 0.3337, 0.3378, 0.5717], ["Cu", "2i", 0.329, 0.3635, 0.7777], ["C", "2i", 0.0386, 0.0174, 0.154], ["C", "2i", 0.1276, 0.0898, 0.0788], ["C", "2i", 0.1517, 0.232, 0.4028], ["C", "2i", 0.1651, 0.9214, 0.8276], ["C", "2i", 0.1805, 0.7189, 0.9608], ["C", "2i", 0.1999, 0.5276, 0.3726], ["C", "2i", 0.2208, 0.2122, 0.4829], ["C", "2i", 0.2741, 0.787, 0.8855], ["C", "2i", 0.2681, 0.5127, 0.4526], ["C", "2i", 0.279, 0.3532, 0.5088], ["Br", "2i", 0.2358, 0.9929, 0.557], ["Br", "2i", 0.4515, 0.3106, 0.1388], ["Cl", "2i", -0.0004, 0.5547, 0.1699], ["Cl", "2i", 0.2928, 0.6098, 0.678], ["Cl", "2i", 0.4154, 0.2404, 0.9097], ["Cl", "2i", 0.4356, 0.8508, 0.3047]], "relaxed_in": "r²SCAN+rVV10", "starting_structure": "a measured one from the Crystallography Open Database"}, "values": {"sites": {"N1": {"Vzz_1e21_V_per_m2": 1.83, "asymmetry": 0.31, "isotope": "14N", "quadrupole_coupling_size_MHz": 0.904, "highest_NQR_line_MHz": 0.748}, "N2": {"Vzz_1e21_V_per_m2": 1.88, "asymmetry": 0.02, "isotope": "14N", "quadrupole_coupling_size_MHz": 0.931, "highest_NQR_line_MHz": 0.702}, "H1": {"Vzz_1e21_V_per_m2": 2.86, "asymmetry": 0.11, "isotope": "2H", "quadrupole_coupling_size_MHz": 0.197, "highest_NQR_line_MHz": 0.153}, "H2": {"Vzz_1e21_V_per_m2": 2.69, "asymmetry": 0.14, "isotope": "2H", "quadrupole_coupling_size_MHz": 0.186, "highest_NQR_line_MHz": 0.146}, "H3": {"Vzz_1e21_V_per_m2": 2.82, "asymmetry": 0.1, "isotope": "2H", "quadrupole_coupling_size_MHz": 0.195, "highest_NQR_line_MHz": 0.151}, "H4": {"Vzz_1e21_V_per_m2": 2.82, "asymmetry": 0.06, "isotope": "2H", "quadrupole_coupling_size_MHz": 0.195, "highest_NQR_line_MHz": 0.149}, "H5": {"Vzz_1e21_V_per_m2": 2.79, "asymmetry": 0.07, "isotope": "2H", "quadrupole_coupling_size_MHz": 0.193, "highest_NQR_line_MHz": 0.148}, "H6": {"Vzz_1e21_V_per_m2": 2.76, "asymmetry": 0.04, "isotope": "2H", "quadrupole_coupling_size_MHz": 0.191, "highest_NQR_line_MHz": 0.145}, "H7": {"Vzz_1e21_V_per_m2": 2.75, "asymmetry": 0.09, "isotope": "2H", "quadrupole_coupling_size_MHz": 0.19, "highest_NQR_line_MHz": 0.147}, "H8": {"Vzz_1e21_V_per_m2": 2.71, "asymmetry": 0.06, "isotope": "2H", "quadrupole_coupling_size_MHz": 0.187, "highest_NQR_line_MHz": 0.143}, "H9": {"Vzz_1e21_V_per_m2": 2.84, "asymmetry": 0.04, "isotope": "2H", "quadrupole_coupling_size_MHz": 0.196, "highest_NQR_line_MHz": 0.149}, "H10": {"Vzz_1e21_V_per_m2": 2.65, "asymmetry": 0.04, "isotope": "2H", "quadrupole_coupling_size_MHz": 0.183, "highest_NQR_line_MHz": 0.14}, "Cu": {"Vzz_1e21_V_per_m2": -12.2, "asymmetry": 0.12, "Vzz_axis": "at 74° to its shortest bond (to Cl)", "isotope": "63Cu", "quadrupole_coupling_size_MHz": 65.1, "highest_NQR_line_MHz": 32.6}, "C1": {"Vzz_1e21_V_per_m2": 3.17, "asymmetry": 0.2}, "C2": {"Vzz_1e21_V_per_m2": -3.69, "asymmetry": 0.71}, "C3": {"Vzz_1e21_V_per_m2": -3.13, "asymmetry": 0.66}, "C4": {"Vzz_1e21_V_per_m2": 4.19, "asymmetry": 0.21}, "C5": {"Vzz_1e21_V_per_m2": -3.14, "asymmetry": 0.67}, "C6": {"Vzz_1e21_V_per_m2": -3.45, "asymmetry": 0.75}, "C7": {"Vzz_1e21_V_per_m2": -2.98, "asymmetry": 0.26}, "C8": {"Vzz_1e21_V_per_m2": -2.85, "asymmetry": 0.21}, "C9": {"Vzz_1e21_V_per_m2": 3.26, "asymmetry": 0.18}, "C10": {"Vzz_1e21_V_per_m2": 4.15, "asymmetry": 0.29}, "Br1": {"Vzz_1e21_V_per_m2": 79.5, "asymmetry": 0.14, "isotope": "79Br", "quadrupole_coupling_size_MHz": 594, "highest_NQR_line_MHz": 298}, "Br2": {"Vzz_1e21_V_per_m2": 81.0, "asymmetry": 0.12, "isotope": "79Br", "quadrupole_coupling_size_MHz": 605, "highest_NQR_line_MHz": 303}, "Cl1": {"Vzz_1e21_V_per_m2": 9.5, "asymmetry": 0.28, "isotope": "35Cl", "quadrupole_coupling_size_MHz": 18.8, "highest_NQR_line_MHz": 9.51}, "Cl2": {"Vzz_1e21_V_per_m2": 13.6, "asymmetry": 0.23, "isotope": "35Cl", "quadrupole_coupling_size_MHz": 27.0, "highest_NQR_line_MHz": 13.6}, "Cl3": {"Vzz_1e21_V_per_m2": 12.6, "asymmetry": 0.21, "isotope": "35Cl", "quadrupole_coupling_size_MHz": 24.8, "highest_NQR_line_MHz": 12.5}, "Cl4": {"Vzz_1e21_V_per_m2": 13.8, "asymmetry": 0.34, "isotope": "35Cl", "quadrupole_coupling_size_MHz": 27.2, "highest_NQR_line_MHz": 13.9}}}, "ground_state": {"method": "r²SCAN+rVV10", "program": "dft", "energy_above_hull_meV_per_atom": 218, "magnetic_order": "ferromagnetic", "kind_of_order_is_decided_in_this_method": false}, "notes_on_the_results": {"notes": ["By Löwdin's projections, Cu's d orbitals hold 9.42 electrons, and dxy + dx²−y² − (dxz + dyz)/2 − dz² is −0.51, with z along the axis of Vzz. These counts move charge from anions to cations, so they compare only between sites with like neighbours, and to about 0.03 electron. A positive imbalance makes Vzz more positive, but uneven p orbitals, which aren't counted, often outweigh it.", "The remaining notes are on the crystal's structure and ground state.", "The magnetic order is undecided, since the lowest states are too close to rank with confidence. The spins lie 7.3 Å or more apart and hardly couple, so they would be paramagnetic at all but the lowest temperatures."]}, "run_times": {"this_property": ["r²SCAN+rVV10 single point with electric field gradients (58 atoms, 60 k-points, spin-polarised): 4.3 min on 16 vCPUs (Intel Xeon).", "r²SCAN+rVV10 single point (58 atoms, 60 k-points, spin-polarised): 5.5 min on 16 vCPUs (Intel Xeon).", "Together these used 2.6 vCPU-hours."]}}